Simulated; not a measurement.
{"formula": "MgZr2Sn", "space_group": "P4/mmm", "property": "electric field gradients and quadrupole couplings", "method": {"name": "r²SCAN", "program": "dft", "known_error": "In our tests on 74 crystals, 83 quadrupole couplings of various elements lay typically 10% from the measured ones, and within 25% four times in five, though small ones can be far off."}, "notes": ["The gradients are for atoms at rest. Vzz is the tensor's principal value of largest size. A coupling is the size of eQVzz/h, for the isotope's tabulated quadrupole moment Q (Stone, IAEA, INDC(NDS)-0833, 2021).", "Spin–orbit coupling is left out, which can move the gradients at and beside Sn. In our tests it moved some heavy elements' by next to nothing, and Bi's in Bi₂Se₃ by over half."], "caution": "Some of these results are doubtful; see the notes after them.", "values": {"sites": {"Mg": {"Vzz_1e21_V_per_m2": -2.33, "asymmetry": 0.0, "Vzz_axis": "along c", "isotope": "25Mg", "quadrupole_coupling_size_MHz": 11.2, "highest_NQR_line_MHz": 3.36}, "Zr": {"Vzz_1e21_V_per_m2": -5.18, "asymmetry": 0.9, "isotope": "91Zr", "quadrupole_coupling_size_MHz": 22.1, "highest_NQR_line_MHz": 5.93}, "Sn": {"Vzz_1e21_V_per_m2": -8.57, "asymmetry": 0.0}}}, "structure": {"cell": {"a": 4.387, "c": 4.521}, "sites": [["Mg", "1a", 0, 0, 0], ["Zr", "2e", 0, 0.5, 0.5], ["Sn", "1c", 0.5, 0.5, 0]], "relaxed_in": "r²SCAN", "starting_structure": "a calculated one from the Alexandria database"}, "ground_state": {"method": "r²SCAN", "program": "dft", "energy_above_hull_meV_per_atom": 88, "magnetic_order": "none"}, "notes_on_the_results": {"notes": ["At Zr and Sn, a coarser mesh of k-points may change the gradient by up to a quarter, or by 0.04 × 10²¹ V/m² where it is small.", "Where the asymmetry is near 1, Vzz's sign and axis say little."]}, "run_times": {"this_property": ["r²SCAN single point with electric field gradients (4 atoms, 11,016 k-points): 17 s on 16 vCPUs (Intel Xeon).", "r²SCAN single point with electric field gradients (4 atoms, 4,394 k-points): 24 s on 4 vCPUs (Intel Xeon).", "Together these used 6.1 vCPU-minutes."]}}